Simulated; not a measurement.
{"property": "binding energies and charge levels of a defect pair", "host": "bulk 2H-WS₂", "formula": "WS2", "space_group": "P6_3/mmc", "defect": "O on a site of S next to Re on a site of W", "symbol": "O_S–Re_W", "method": "The defects' values and the gaps are calculated by DFT, and not measured. The main ones are the hybrid HSE06's, with r²SCAN's beside them where those were obtained. The program is the DFT code, a plane-wave PAW code, at 420 eV, with one mean-value k-point in each supercell. In every functional the cell is held at the measured lattice, and the host's sites and the distances between them are r²SCAN's. At each charge r²SCAN relaxed many starts in the small cell (sites, bonds made or broken, spins and random moves), and the best of those in the main cell. HSE06 then relaxed the best few at the charges that might be stable, with further starts where a carrier might settle on one atom. Charged cells have Kumagai and Oba's correction (Phys. Rev. B 89, 195205), by our own code, with the static permittivity. Band edges are the perfect crystal's in the same functional, a hybrid's from a coarse mesh plus r²SCAN's change to a fine one, and they aren't shifted to the measured gap. As a check of the size, r²SCAN's lowest structures were relaxed again in the large cell. There is no spin–orbit coupling, dispersion term or vibrational energy. Each run's spin is collinear and fixed. Open shells with no net spin were tried only on dangling bonds in a covalent crystal, or where some moments had turned over by themselves. Holes on separate anions were mostly tried only with parallel spins, so their net spin is undecided.", "known_error": "Against 60 measured levels of pairs, most of them in Si and none a deep one in an oxide, this method's HSE06 missed by 0.09 eV on average and by at most 0.42, so close levels or spins may be in the wrong order, and 14 of the 60 came out metastable or at or beyond a band's edge. Against 18 measured binding energies HSE06 missed by 0.21 eV on average and by at most 0.74, nearly always binding too strongly. Other functionals' values weren't checked against measurements. Levels in wide-gap oxides and nitrides are probably less sure, since they move with the share of exact exchange. The large cell moved about 95% of r²SCAN's levels and bindings by 0.09 eV or less, though it tends to move a layered host's further. Searching 61 defects again, with three times the random moves, found a lower state in HSE06 for 5 of them, by 0.2 to 0.5 eV, and at 7 of 183 stable charges.", "definitions": "The two parts are nearest neighbours of their kinds of site, and an interstitial lies beside its partner or on an atom beside it. A binding energy is the separate parts' energy less the pair's, so it's positive where they attract. At a fixed charge the parts share it in the cheapest way that their counted states allow, which may leave a hole (h⁺) or an electron (e⁻) to the crystal. At a given Fermi level each has its own stable charge, and electrons come and go at that level. A neutral defect is the lowest of its neutral state and its charged ones with their carriers given to the crystal, at the band's edge or self-trapped. Each charge has the lowest sites, shape and spin that were found for it, so a level may join states on unlike sites. Levels are thermodynamic. Stable charges, structures and unlabelled values are HSE06's. A level at or just beyond an edge is of a localised state, and may lie inside the real gap, above all where HSE06's is too narrow. Another functional's values are for the same charges, from its own valence band, and may lie outside its own gap. They're left out where no such state was obtained in it, or its lowest isn't counted. A state isn't counted if a carrier has over 30% of its weight spread on the far half of the atoms, so shallow, hydrogen-like levels are missing, and such a donor or acceptor shows as charged across the gap. Nor is one in which the host breaks down at an extreme charge, by joining its anions with more holes than the parts bring or by further atoms leaving their sites, though most that have a milder charge's shape do count, as do most pairs with v_O at +2. Such states weren't searched in full. A state's energy is its cell's less the perfect cell's, with its electrons exchanged at the valence band's top and no reservoir for its atoms. Its nearest atoms are in Å from its middle. An atom's moment is the spin in its share of the cell, which can be a neighbour's dangling bond's. A small v is a vacancy.", "notes_with_values_in_HSE06_unless_they_name_another_method": ["Some of these results are doubtful; see the notes after them."], "band_gap_eV": {"HSE06": 1.51, "r2SCAN": 1.09}, "binding_energies": {"at_fixed_charge": [{"reaction": "O_S(0) + Re_W(+1) → O_S–Re_W(+1)", "binding_eV": {"HSE06": -0.25, "r2SCAN": -0.23, "r2SCAN_in_the_large_cell": -0.22}}, {"reaction": "O_S(0) + Re_W(0) → O_S–Re_W(0)", "binding_eV": {"HSE06": -0.16, "r2SCAN": -0.18, "r2SCAN_in_the_large_cell": -0.17}}], "by_fermi_level_in_HSE06": [{"fermi_level": "the valence band's top", "reaction": "O_S(0) + Re_W(+1) → O_S–Re_W(+1)", "binding_eV": {"HSE06": -0.25}}, {"fermi_level": "mid-gap", "reaction": "O_S(0) + Re_W(+1) → O_S–Re_W(+1)", "binding_eV": {"HSE06": -0.25}}, {"fermi_level": "the conduction band's bottom", "reaction": "O_S(0) + Re_W(-1) → O_S–Re_W(0) + e⁻", "binding_eV": {"HSE06": -0.19}}], "between_neutral_defects_in_HSE06": {"binding_eV": {"HSE06": -0.16}, "with_their_carriers_in_the_crystal": []}, "further_apart_in_r2SCAN": {"charge": 1, "about": "Some pairings beyond nearest neighbours, on the nearest pair's kinds of site, each relaxed once at its spin, with no search. A negative energy means that it's bound more strongly.", "pairings": [{"sites_apart_Å": 3.96, "energy_above_the_nearest_pair_eV": {"r2SCAN": -0.22}}, {"sites_apart_Å": 4.6, "energy_above_the_nearest_pair_eV": {"r2SCAN": -0.25}}, {"sites_apart_Å": 5.06, "energy_above_the_nearest_pair_eV": {"r2SCAN": -0.23}}]}}, "stable_charges_in_HSE06": [1, 0], "charge_transition_levels": [{"transition": "(+1/0)", "above_valence_band_eV": {"HSE06": 0.98, "r2SCAN": 0.81, "r2SCAN_in_the_large_cell": 0.84}, "below_conduction_band_in_HSE06_eV": 0.53}], "levels_at_or_just_beyond_an_edge_in_HSE06": [{"transition": "(0/-1)", "above_valence_band_eV": {"HSE06": 1.52, "r2SCAN": 1.24, "r2SCAN_in_the_large_cell": 1.24}, "below_conduction_band_in_HSE06_eV": -0.01}], "parts_alone": {"O_S": {"stable_charges_in_HSE06": [0], "charge_transition_levels": []}, "Re_W": {"stable_charges_in_HSE06": [1, 0, -1], "charge_transition_levels": [{"transition": "(+1/0)", "above_valence_band_eV": {"HSE06": 1.06, "r2SCAN": 0.87, "r2SCAN_in_the_large_cell": 0.89}, "below_conduction_band_in_HSE06_eV": 0.44}, {"transition": "(0/-1)", "above_valence_band_eV": {"HSE06": 1.47, "r2SCAN": 1.18, "r2SCAN_in_the_large_cell": 1.19}, "below_conduction_band_in_HSE06_eV": 0.03}]}}, "states": [{"method": "HSE06", "charge": 1, "stable_for_fermi_levels_eV": [0.0, 0.98], "net_spin_μB": 0, "structure": "One O lies 0.52 Å from a 3-fold site of S, with 1 Re at 2.06 Å and 2 W at 2.06 Å. One Re lies on a 6-fold site of W, with 1 O at 2.06 Å, 5 S at 2.36 to 2.38 Å and 2 W at 3.03 Å. Those two atoms are 2.06 Å apart.", "energy_eV": {"HSE06": -145.691}, "of_which_Kumagai_Oba_correction_eV": 0.1, "nearest_atoms": ["O 0.76 0.44 -0.55", "Re -0.76 -0.44 0.55", "W 2.27 -0.43 0.53", "W 0.76 2.19 0.53", "S -2.37 0.42 2.05", "S -0.82 -2.26 2.05", "S 0.75 0.43 2.16", "S -0.79 -2.22 -1.03", "S -2.31 0.43 -1.03", "S 2.31 -2.24 -1.05", "S -0.79 3.12 -1.05", "W -2.38 2.25 0.50", "S 3.85 0.44 -1.05", "W 0.76 -3.18 0.50", "S 2.30 3.12 -1.05", "W -3.95 -0.47 0.49", "W -2.38 -3.19 0.49"]}, {"method": "HSE06", "charge": 0, "stable_for_fermi_levels_eV": [0.98, 1.51], "net_spin_μB": 1, "structure": "One O lies 0.50 Å from a 3-fold site of S, with 2 W at 2.05 Å and 1 Re at 2.06 Å. One Re lies on a 6-fold site of W, with 1 O at 2.06 Å, 5 S at 2.34 to 2.40 Å and 2 W at 2.94 Å. Those two atoms are 2.06 Å apart. Its largest moments, in μB, are 0.53 on Re.", "energy_eV": {"HSE06": -144.713}, "of_which_Kumagai_Oba_correction_eV": 0, "nearest_atoms": ["O 0.74 0.43 -0.57", "Re -0.74 -0.43 0.57", "W 2.20 -0.48 0.55", "W 0.69 2.14 0.55", "S 0.72 0.42 2.20", "S -2.46 0.32 2.04", "S -0.95 -2.29 2.04", "S -2.40 0.33 -0.99", "S -0.91 -2.24 -0.99", "S 2.22 3.07 -1.04", "S 3.77 0.38 -1.04", "S 2.20 -2.29 -1.03", "S -0.88 3.06 -1.03", "W -2.48 2.18 0.52", "W 0.65 -3.23 0.52"], "next_state_found": {"method": "HSE06", "higher_by_eV": {"HSE06": 0.06}, "net_spin_μB": 1, "structure": "One O lies 0.54 Å from a 3-fold site of S, with 2 W at 2.05 to 2.08 Å and 1 Re at 2.09 Å. One Re lies on a 6-fold site of W, with 1 O at 2.09 Å, 5 S at 2.34 to 2.40 Å and 1 W at 3.00 Å. Those two atoms are 2.09 Å apart. Its largest moments, in μB, are 0.46 on Re, 0.17 on W and 0.14 on W."}}, {"method": "HSE06", "charge": -1, "stable_for_fermi_levels_eV": null, "net_spin_μB": 0, "structure": "One Re lies on a 6-fold site of W, with 1 O at 2.12 Å, 5 S at 2.31 to 2.42 Å and 3 W at 2.90 to 2.99 Å. One O lies 0.56 Å from a 3-fold site of S, with 2 W at 2.05 to 2.08 Å, 1 Re at 2.12 Å and 1 S at 2.65 Å. Those two atoms are 2.12 Å apart.", "energy_eV": {"HSE06": -143.195}, "of_which_Kumagai_Oba_correction_eV": 0.208}], "search": {"charges_tried": [-3, -2, -1, 0, 1, 2, 3], "r2SCAN_relaxations_in_the_small_cell": 261, "r2SCAN_relaxations_in_the_main_cell": 14, "HSE06_relaxations": 6}, "host_crystal": {"lattice": "measured (Schutte et al., Journal of Solid State Chemistry, 1987, doi:10.1016/0022-4596(87)90057-0), with the atoms relaxed in r²SCAN", "primitive_cell_Å": ["3.1530 0.0000 0.0000", "-1.5765 2.7306 0.0000", "0.0000 0.0000 12.3230"], "atoms_Å": ["W 0.0000 1.8204 3.0808", "W 1.5765 0.9102 9.2423", "S 0.0000 1.8204 7.6779", "S 1.5765 0.9102 4.6451", "S 1.5765 0.9102 1.5164", "S 0.0000 1.8204 10.8066"], "static_permittivity_in_r2SCAN_xx_yy_zz": [13.4, 13.4, 5.8], "supercells": {"small": {"atoms": 72, "nearest_image_Å": 10.9}, "main": {"atoms": 120, "nearest_image_Å": 12.6, "matrix": [[0, -4, 0], [1, 0, 1], [-5, -3, 0]], "k_point": [0.23, 0.27, 0.25]}, "large": {"atoms": 240, "nearest_image_Å": 17.6}}}, "notes_on_the_results": {"notes_with_values_in_HSE06_unless_they_name_another_method": ["HSE06's donor level of Re_W is probably too deep, since a review's effective-mass estimate (Krasheninnikov and others, Beilstein J. Nanotechnol. 17, 454) is 0.1 to 0.2 eV for the ionisation of such dopants in bulk crystals like MoS₂."]}, "run_times": ["search of many r²SCAN relaxations, four at a time, in the small cell, 10 runs (72 atoms): 507 to 2,865 s each on 16 vCPUs (AMD EPYC).", "r²SCAN relaxation, in the main cell, 21 runs: 48 to 171 s each on 8 vCPUs (AMD EPYC, Intel Xeon).", "HSE06 band edges, in the primitive cell (6 atoms): 13 s on 32 vCPUs (AMD EPYC).", "r²SCAN band edges, in the primitive cell, 2 runs (6 atoms): 6 to 11 s each on 32 vCPUs (AMD EPYC).", "HSE06 relaxation, in the main cell, 7 runs: 6 to 14 s each on one H100.", "r²SCAN relaxation, in the large cell, 4 runs: 4 to 8 s each on one H100."]}